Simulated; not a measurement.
{"formula": "CuNbO3F", "space_group": "P-1", "property": "electric field gradients and quadrupole couplings", "method": {"name": "r²SCAN", "program": "dft", "known_error": "In our tests on 74 crystals, none a known magnet or with a U, 83 quadrupole couplings lay typically 10% from the measured ones, but small ones can be far off, and in four salts with nearly degenerate d orbitals Fe's Mössbauer splittings were mostly 1.6 to 3 times too large."}, "notes": ["The gradients are for atoms at rest. Vzz is the tensor's principal value of largest size. A coupling is the size of eQVzz/h, for the isotope's tabulated quadrupole moment Q (Stone, IAEA, INDC(NDS)-0833, 2021). A site's number counts its element's sites in the structure's order.", "The gradients are those of the magnetic state, whose order, uneven filling of the orbitals or slight distortion can give a site a gradient or an asymmetry that the structure's symmetry forbids. Where it makes a site's atoms differ, the largest is given. An NQR line leaves out the hyperfine field of that order, which would split it.", "The remaining notes are on the crystal's structure and ground state.", "r²SCAN can choose the wrong magnetic order, or give one to a crystal that really has none."], "caution": "The crystal's structure or ground state is in some doubt; see the notes after the results.", "values": {"sites": {"Cu": {"Vzz_1e21_V_per_m2": -12.1, "asymmetry": 0.13, "Vzz_axis": "at 87° to its shortest bond (to O)", "isotope": "63Cu", "quadrupole_coupling_size_MHz": 64.2, "highest_NQR_line_MHz": 32.2}, "Nb": {"Vzz_1e21_V_per_m2": 6.08, "asymmetry": 0.08, "isotope": "93Nb", "quadrupole_coupling_size_MHz": 47.1, "highest_NQR_line_MHz": 7.84}, "O1": {"Vzz_1e21_V_per_m2": -4.12, "asymmetry": 0.3, "isotope": "17O", "quadrupole_coupling_size_MHz": 2.55, "highest_NQR_line_MHz": 0.753}, "O2": {"Vzz_1e21_V_per_m2": 2.55, "asymmetry": 0.49, "isotope": "17O", "quadrupole_coupling_size_MHz": 1.58, "highest_NQR_line_MHz": 0.455}, "O3": {"Vzz_1e21_V_per_m2": 3.35, "asymmetry": 0.51, "isotope": "17O", "quadrupole_coupling_size_MHz": 2.07, "highest_NQR_line_MHz": 0.594}, "F": {"Vzz_1e21_V_per_m2": 8.67, "asymmetry": 0.68}}}, "structure": {"cell": {"a": 3.779, "b": 6.622, "c": 6.593, "alpha": 66.78, "beta": 86.76, "gamma": 81.32}, "sites": [["Cu", "2i", 0.2133, 0.3551, 0.1914], ["Nb", "2i", 0.235, 0.164, 0.7798], ["O", "2i", 0.1759, 0.3954, 0.8879], ["O", "2i", 0.2212, 0.3078, 0.4893], ["O", "2i", 0.2517, 0.9179, 0.1457], ["F", "2i", 0.3332, 0.85, 0.7587]], "relaxed_in": "r²SCAN", "starting_structure": "a measured one from the Crystallography Open Database"}, "ground_state": {"method": "r²SCAN", "program": "dft", "energy_above_hull_meV_per_atom": 27, "magnetic_order": "antiferromagnetic"}, "notes_on_the_results": {"notes": ["By Löwdin's projections, Cu's d orbitals hold 9.23 electrons, and dxy + dx²−y² − (dxz + dyz)/2 − dz² is −0.64, with z along the axis of Vzz. These counts move charge from anions to cations, so they compare only between sites with like neighbours, and to about 0.03 electron. A positive imbalance makes Vzz more positive, but uneven p orbitals, which aren't counted, often outweigh it.", "The remaining notes are on the crystal's structure and ground state.", "Without a U, the gap in r²SCAN of a compound with moments on an open d shell can be several times too narrow."]}, "run_times": {"this_property": ["r²SCAN single point with electric field gradients (24 atoms, 168 k-points, spin-polarised): 82 s on 16 vCPUs (Intel Xeon).", "r²SCAN single point (24 atoms, 168 k-points, spin-polarised): 96 s on 16 vCPUs (Intel Xeon).", "Together these used 47 vCPU-minutes."]}}